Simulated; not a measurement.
{"material": "amorphous SiO₂/largely crystalline HfO₂ with an oxide layer of 50% Na and 50% Nb", "family": "dipole layers between amorphous silica and largely crystalline hafnia", "design": {"dopant": "Na", "codopant": "Nb", "share": 50}, "added_cations_1e14_per_cm2": {"Na": 3.63, "Nb": 3.63}, "method": "Learned potentials made this structure. NEP89 quenched the two films, and PET-MAD relaxed them, and then, with every mass set to 25 u, melted the middle of the stack at 5000 K, held it at 3200 K for 4.5 ps, cooled it to 1400 K in 9 ps and then to 100 K, and relaxed it. r²SCAN at 500 eV (PAW, Γ point, dipole correction) then relaxed it for up to 12 steps, towards 0.12 eV/Å. Atoms tagged 0 stayed where the potentials put them, and those tagged 2 moved as one body. The undoped stacks' and crystalline oxides' values were calculated beforehand in the DFT code, with the same PAW files. A threshold shift is the vacuum step of a blank, which is the same stack with a layer of HfO₂, less this stack's.", "check_against_measurements": "This method missed its check: for six elements, differences between mean shifts were 0.32 V off, where 0.25 was allowed and predicting no change gives 0.44. That supports a large change's direction, and not its size. The other quantities are unchecked. No measured shift was compared for Na. No measured shift was compared for Nb.", "limits": "There is no silicon channel, gate metal or fixed charge, and the layer was put at the interface by hand. The potentials have no explicit long-range electrostatics. PET-MAD's energies favour large dipoles more than r²SCAN's do, so it probably exaggerates differences between layers. The slab's free faces can set its gap. The melt's height is fixed by an assumed volume for each oxide, which the added thickness mostly repeats.", "note": "This is one small glass. Its step scatters from glass to glass by 0.6 to 1.2 V, depending on the layer, so only the mean of many is a prediction. A state's shares are as the DFT code divides it among the atoms, and another division would give other shares.", "zero_of_the_shifts": "The blank only adds HfO₂ to HfO₂, which should shift nothing, yet its vacuum step lies 0.26 ± 0.05 V from that of the stack with no layer, for an unknown cause. So the zero of these shifts is unsure by about that much, and those from the blank were mostly more negative than the measured ones.", "threshold_shift_of_all_cells_V": {"mean": -1.181, "standard_error": 0.086, "cells": 126, "mean_from_the_stack_with_no_layer": -0.92}, "r2SCAN": {"vacuum_step_hafnia_less_silica_eV": -1.413, "slab_gap_eV": 3.667, "highest_filled_state_shares": {"Si": 0.0, "O": 0.95, "Hf": 0.04, "Na": 0.01, "Nb": 0.0}, "lowest_empty_state_shares": {"Si": 0.0, "O": 0.33, "Hf": 0.08, "Na": 0.0, "Nb": 0.59}, "threshold_shift_V": -0.192, "largest_force_left_eV_per_angstrom": 0.105, "dopants": {"Na": {"effective_coordination_number": 4.39, "oxygen_bond_angstrom": 2.394, "share_of_its_oxygens_on_Si": 0.32, "share_of_its_oxygens_on_Hf": 0.68}, "Nb": {"effective_coordination_number": 4.45, "oxygen_bond_angstrom": 1.921, "share_of_its_oxygens_on_Si": 0.16, "share_of_its_oxygens_on_Hf": 0.74}}, "Si_O_Si_bridges": 43, "oxygens_on_one_Si": 10, "O_O_bonds": 0}, "structure_from_the_learned_potentials": {"cell_angstrom": [10.5, 10.5, 29.0], "elements": "Si Si O O Si O O Si O Si Si Si O O O O Si Si O O O O Si O O O O O Si O Si O O O O O Si O Si O Si O O O O O O O O O Si O Si Si Si Si O Si O O O O O Si Si O O O O O O Si O Hf O Hf O O O O O O O O O Hf O Hf Hf O O O O O O Hf Hf O Hf Hf O O O O O O Hf Hf O Hf Hf Hf O O Hf O Hf O O Hf O Hf O O Hf Hf O Hf O O O O O O Hf O O O O Hf O Hf O O O Na O O Na Nb O O O O O Nb Na Nb O O Nb Na O O", "tags": "01100001000110100010110101011010010101101011100000010111000111101101010122212111112121121221121211112112222111212221222222221211222111221122111111111111111111111111", "positions_angstrom": [[4.136, 7.156, 6.311], [7.484, 9.452, 12.097], [8.454, 5.072, 13.925], [8.192, 3.64, 8.629], [0.783, 10.255, 5.963], [3.46, 0.611, 8.995], [5.888, 6.121, 8.529], [3.852, 6.568, 11.571], [10.328, 5.417, 7.908], [1.398, 2.364, 6.456], [1.23, 7.497, 5.882], [5.438, 1.708, 17.215], [8.577, 0.082, 12.507], [1.045, 3.868, 6.032], [3.948, 2.538, 10.663], [9.166, 0.664, 8.828], [3.33, 0.616, 7.387], [4.938, 7.411, 8.926], [7.048, 10.494, 15.02], [4.761, 0.127, 6.848], [4.967, 1.275, 13.763], [7.392, 2.174, 13.565], [5.347, 4.935, 7.507], [3.524, 0.179, 11.839], [4.253, 4.158, 8.416], [4.742, 9.253, 14.131], [7.31, 9.97, 7.064], [1.242, 6.504, 9.917], [8.836, 7.461, 10.739], [4.71, 5.647, 6.192], [8.736, 2.274, 9.533], [0.608, 2.029, 7.837], [0.932, 1.259, 5.327], [1.583, 1.335, 10.444], [3.703, 7.352, 7.87], [1.99, 3.694, 9.377], [5.804, 9.42, 7.132], [7.885, 2.046, 10.896], [8.423, 1.697, 12.413], [8.168, 1.87, 6.682], [0.98, 2.448, 9.4], [9.794, 10.191, 6.559], [7.95, 8.806, 10.71], [6.02, 10.128, 11.969], [2.412, 7.096, 12.128], [0.265, 6.257, 5.438], [1.03, 7.616, 7.511], [5.348, 8.243, 6.064], [2.071, 10.156, 6.981], [5.714, 8.797, 8.636], [7.937, 3.423, 7.056], [10.114, 2.884, 10.079], [8.584, 0.428, 7.306], [3.193, 1.088, 10.514], [3.525, 3.902, 9.834], [0.981, 6.614, 11.522], [6.418, 3.913, 6.879], [10.377, 4.962, 6.345], [2.784, 7.264, 5.454], [4.359, 7.541, 10.395], [7.923, 6.219, 11.258], [9.815, 2.364, 12.853], [1.502, 3.255, 14.302], [0.256, 6.779, 8.676], [4.737, 10.367, 12.934], [5.0, 6.585, 12.66], [2.973, 2.084, 6.758], [9.371, 7.384, 9.216], [0.846, 8.879, 5.112], [0.611, 5.206, 12.189], [8.918, 4.305, 6.101], [6.412, 1.405, 14.564], [3.555, 0.337, 23.824], [10.175, 7.334, 22.361], [6.041, 2.085, 22.061], [3.017, 5.379, 19.464], [6.039, 5.584, 22.068], [4.577, 3.932, 20.245], [6.545, 1.654, 18.432], [9.218, 2.065, 18.331], [5.07, 0.12, 17.104], [3.653, 4.44, 15.552], [0.79, 9.083, 22.068], [4.507, 5.936, 18.14], [0.788, 5.586, 22.074], [10.366, 4.133, 13.62], [9.936, 0.606, 20.244], [2.262, 2.086, 23.453], [9.146, 9.151, 19.749], [8.804, 3.834, 23.829], [8.765, 2.09, 21.865], [9.193, 5.54, 17.927], [4.7, 0.421, 20.215], [3.518, 2.092, 21.869], [5.158, 8.285, 19.545], [10.175, 3.835, 22.358], [3.666, 2.178, 19.766], [10.081, 3.798, 20.208], [0.658, 2.182, 19.138], [6.899, 8.499, 15.076], [6.04, 9.084, 22.066], [7.599, 3.688, 19.994], [2.099, 0.806, 19.606], [3.516, 9.083, 21.872], [3.553, 3.834, 23.827], [8.762, 5.584, 21.872], [2.261, 5.584, 23.458], [5.968, 10.023, 18.967], [0.46, 9.072, 18.939], [2.324, 9.13, 19.631], [2.261, 9.083, 23.456], [8.406, 5.709, 15.918], [8.804, 0.337, 23.819], [8.802, 7.335, 23.831], [7.51, 9.083, 23.454], [1.932, 5.286, 17.786], [10.178, 0.335, 22.352], [6.363, 3.833, 23.879], [3.512, 5.584, 21.871], [7.512, 2.086, 23.449], [3.552, 7.334, 23.826], [4.928, 0.335, 22.354], [6.365, 0.337, 23.879], [1.112, 3.833, 23.885], [4.72, 5.976, 16.029], [7.51, 5.583, 23.456], [7.173, 6.11, 19.766], [1.729, 4.022, 16.235], [1.115, 0.336, 23.879], [1.112, 7.337, 23.888], [6.362, 7.335, 23.881], [1.228, 2.466, 17.286], [7.497, 0.114, 20.143], [2.354, 10.116, 15.237], [4.924, 3.834, 22.354], [8.764, 9.081, 21.871], [2.112, 3.484, 19.752], [3.258, 7.333, 15.633], [0.79, 2.086, 22.066], [4.925, 7.332, 22.355], [6.134, 4.228, 12.491], [6.249, 7.087, 18.382], [9.683, 7.171, 20.21], [7.622, 8.712, 18.469], [3.669, 5.067, 10.937], [1.1, 0.994, 13.915], [6.383, 6.362, 14.732], [7.432, 8.231, 13.158], [3.964, 3.446, 13.343], [3.602, 9.143, 16.003], [4.226, 2.559, 17.815], [10.187, 7.598, 11.691], [2.334, 7.172, 19.927], [6.684, 5.478, 16.99], [8.52, 7.634, 15.861], [6.827, 5.769, 12.822], [0.67, 7.128, 17.645], [8.888, 5.363, 19.742], [5.598, 8.057, 16.589], [3.019, 9.08, 17.818], [8.186, 1.939, 19.809], [6.0, 4.081, 18.591], [6.081, 2.328, 15.864], [10.407, 4.893, 15.583]]}, "structure_after_r2SCAN": {"cell_angstrom": [10.5, 10.5, 29.0], "elements": "Si Si O O Si O O Si O Si Si Si O O O O Si Si O O O O Si O O O O O Si O Si O O O O O Si O Si O Si O O O O O O O O O Si O Si Si Si Si O Si O O O O O Si Si O O O O O O Si O Hf O Hf O O O O O O O O O Hf O Hf Hf O O O O O O Hf Hf O Hf Hf O O O O O O Hf Hf O Hf Hf Hf O O Hf O Hf O O Hf O Hf O O Hf Hf O Hf O O O O O O Hf O O O O Hf O Hf O O O Na O O Na Nb O O O O O Nb Na Nb O O Nb Na O O", "tags": "01100001000110100010110101011010010101101011100000010111000111101101010122212111112121121221121211112112222111212221222222221211222111221122111111111111111111111111", "positions_angstrom": [[4.136, 7.156, 6.311], [7.476, 9.588, 12.045], [8.341, 5.228, 13.908], [8.192, 3.64, 8.629], [0.783, 10.255, 5.963], [3.46, 0.611, 8.995], [5.888, 6.121, 8.529], [3.791, 6.606, 11.574], [10.328, 5.417, 7.908], [1.398, 2.364, 6.456], [1.23, 7.497, 5.882], [5.247, 1.961, 17.139], [8.556, 0.203, 12.53], [1.045, 3.868, 6.032], [3.921, 2.572, 10.646], [9.166, 0.664, 8.828], [3.33, 0.616, 7.387], [4.938, 7.411, 8.926], [6.961, 10.687, 15.025], [4.761, 0.127, 6.848], [4.907, 1.401, 13.678], [7.327, 2.316, 13.534], [5.347, 4.935, 7.507], [3.499, 0.199, 11.796], [4.253, 4.158, 8.416], [4.736, 9.373, 14.068], [7.31, 9.97, 7.064], [1.226, 6.523, 9.921], [8.818, 7.584, 10.696], [4.71, 5.647, 6.192], [8.727, 2.275, 9.524], [0.608, 2.029, 7.837], [0.932, 1.259, 5.327], [1.568, 1.359, 10.425], [3.703, 7.352, 7.87], [1.968, 3.724, 9.357], [5.804, 9.42, 7.132], [7.837, 2.081, 10.865], [8.364, 1.812, 12.399], [8.168, 1.87, 6.682], [0.965, 2.473, 9.392], [9.794, 10.191, 6.559], [7.985, 8.964, 10.66], [6.018, 10.276, 11.905], [2.366, 7.188, 12.108], [0.265, 6.257, 5.438], [1.03, 7.616, 7.511], [5.348, 8.243, 6.064], [2.071, 10.156, 6.981], [5.714, 8.797, 8.636], [7.937, 3.423, 7.056], [10.1, 2.89, 10.075], [8.584, 0.428, 7.306], [3.173, 1.119, 10.493], [3.498, 3.936, 9.828], [0.937, 6.706, 11.512], [6.418, 3.913, 6.879], [10.377, 4.962, 6.345], [2.784, 7.264, 5.454], [4.375, 7.539, 10.402], [7.851, 6.389, 11.231], [9.734, 2.524, 12.821], [1.382, 3.423, 14.298], [0.256, 6.779, 8.676], [4.725, 10.476, 12.872], [4.876, 6.617, 12.73], [2.973, 2.084, 6.758], [9.367, 7.419, 9.184], [0.846, 8.879, 5.112], [0.531, 5.324, 12.2], [8.918, 4.305, 6.101], [6.316, 1.575, 14.524], [3.323, 0.652, 23.759], [9.943, 7.649, 22.296], [5.809, 2.4, 21.996], [2.82, 5.674, 19.37], [5.806, 5.899, 22.003], [4.36, 4.229, 20.169], [6.346, 1.945, 18.358], [9.015, 2.359, 18.245], [4.902, 0.363, 17.043], [3.53, 4.679, 15.489], [0.557, 9.398, 22.003], [4.322, 6.213, 18.049], [0.555, 5.9, 22.009], [10.248, 4.287, 13.624], [9.726, 0.92, 20.179], [2.03, 2.4, 23.388], [8.948, 9.456, 19.679], [8.571, 4.148, 23.764], [8.532, 2.405, 21.8], [9.033, 5.85, 17.902], [4.489, 0.719, 20.15], [3.285, 2.407, 21.804], [4.955, 8.571, 19.479], [9.942, 4.149, 22.293], [3.458, 2.472, 19.698], [9.833, 4.071, 20.144], [0.458, 2.463, 19.078], [6.803, 8.692, 15.01], [5.807, 9.398, 22.0], [7.379, 4.004, 19.89], [1.896, 1.093, 19.554], [3.283, 9.397, 21.807], [3.321, 4.149, 23.762], [8.529, 5.898, 21.807], [2.029, 5.898, 23.392], [5.787, 10.317, 18.933], [0.256, 9.385, 18.873], [2.128, 9.429, 19.539], [2.028, 9.398, 23.391], [8.271, 5.926, 15.894], [8.571, 0.652, 23.754], [8.57, 7.649, 23.766], [7.278, 9.398, 23.388], [1.752, 5.556, 17.708], [9.946, 0.65, 22.287], [6.13, 4.148, 23.813], [3.28, 5.898, 21.806], [7.28, 2.4, 23.384], [3.32, 7.648, 23.761], [4.695, 0.65, 22.289], [6.132, 0.651, 23.814], [0.88, 4.148, 23.82], [4.586, 6.219, 15.933], [7.278, 5.898, 23.391], [6.951, 6.406, 19.714], [1.604, 4.242, 16.188], [0.882, 0.65, 23.814], [0.88, 7.651, 23.823], [6.13, 7.65, 23.816], [1.053, 2.706, 17.243], [7.299, 0.435, 20.092], [2.36, 10.381, 15.078], [4.692, 4.149, 22.288], [8.532, 9.395, 21.805], [1.896, 3.773, 19.681], [3.123, 7.574, 15.556], [0.558, 2.401, 22.0], [4.692, 7.647, 22.29], [6.124, 4.354, 12.415], [6.05, 7.374, 18.312], [9.458, 7.497, 20.161], [7.416, 9.007, 18.419], [3.6, 5.102, 10.941], [0.948, 1.173, 13.908], [6.325, 6.552, 14.701], [7.376, 8.375, 13.106], [3.896, 3.625, 13.349], [3.504, 9.37, 15.946], [4.022, 2.811, 17.725], [10.164, 7.716, 11.648], [2.139, 7.468, 19.829], [6.535, 5.748, 16.97], [8.423, 7.842, 15.821], [6.77, 5.906, 12.791], [0.477, 7.411, 17.583], [8.658, 5.666, 19.7], [5.453, 8.296, 16.499], [2.81, 9.356, 17.723], [7.999, 2.257, 19.734], [5.772, 4.365, 18.508], [5.909, 2.539, 15.773], [10.284, 5.088, 15.561]]}, "run_times": ["melt and quench of 2 cells with the learned potential PET-MAD, 64 runs (164 atoms): 2,143 to 8,063 s each on 4 vCPUs (AMD EPYC, Intel Xeon).", "r²SCAN relaxation, 127 runs (164 atoms): 98 to 1,112 s each on 16 vCPUs (AMD EPYC, Intel Xeon).", "HSE06 single point, 3 runs (164 atoms): 463 to 929 s each on 16 vCPUs (AMD EPYC, Intel Xeon)."]}